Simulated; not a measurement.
{"formula": "Cu2MgGeTe4", "space_group": "I-42m", "property": "infrared spectrum", "method": {"name": "r²SCAN+rVV10, from the harmonic vibrations at Γ and the Born charges, with the response to a field in r²SCAN", "program": "dft", "known_error": "In our tests of r²SCAN on 200 measured infrared and Raman lines of 41 crystals, half of the frequencies were within 1.6% and nine in ten within 7%, soft ones worst, but no intensity was compared with a measurement."}, "notes": ["By symmetry, the optical modes are 2A1 + 2B1, seen in Raman spectra alone; 4B2 + 6E, seen in both Raman and infrared spectra; and A2, seen in neither.", "Only a few kinds of bond are examined in naming a mode's motion, so it may also stretch others.", "The lines are at their harmonic, transverse frequencies. Stability away from Γ wasn't calculated. Intensities are areas, averaged over directions and for a mole of the formula as it's written. A relative one has the largest as 100, and is null where symmetry forbids the line. Brackets give the direction of the field that is absorbed. Only the main shares of the kinetic energy are given.", "The remaining notes are on the crystal's structure and ground state.", "The ground state's two gaps alone don't show whether spin–orbit coupling has inverted the bands.", "r²SCAN+rVV10 puts Cu's and Ag's filled d levels too high, so such a compound's gap is typically 0.6 to 1.1 eV too narrow, and can close.", "With spin–orbit coupling a gap in r²SCAN+rVV10 is usually too narrow, unless the bands are inverted, so it needn't be nearer the real one than the gap without."], "caution": "Some of these results are doubtful; see the notes after them.", "values": {"infrared_active_lines": 10, "strongest_line_cm-1": 242, "its_intensity_km_per_mol": 499, "total_intensity_km_per_mol": 1019, "highest_polar_longitudinal_frequency_cm-1": 274, "lines": [{"frequency_cm-1": 47, "symmetry": "E (⊥ c)", "relative_intensity": 0, "raman_active": true, "kinetic_energy": "Te 67%, Cu 21%"}, {"frequency_cm-1": 64, "symmetry": "B1", "relative_intensity": null, "raman_active": true, "kinetic_energy": "Cu 60%, Te 40%"}, {"frequency_cm-1": 76, "symmetry": "E (⊥ c)", "relative_intensity": 0, "raman_active": true, "kinetic_energy": "Te 63%, Cu 23%"}, {"frequency_cm-1": 83, "symmetry": "B2 (∥ c)", "relative_intensity": 0, "raman_active": true, "kinetic_energy": "Te 71%, Ge 16%"}, {"frequency_cm-1": 127, "symmetry": "A1", "relative_intensity": null, "raman_active": true, "kinetic_energy": "Te 100%"}, {"frequency_cm-1": 135, "symmetry": "A2", "relative_intensity": null, "raman_active": false, "kinetic_energy": "Te 100%"}, {"frequency_cm-1": 141, "symmetry": "A1", "relative_intensity": null, "raman_active": true, "kinetic_energy": "Te 100%"}, {"frequency_cm-1": 144, "symmetry": "B2 (∥ c)", "relative_intensity": 2, "raman_active": true, "kinetic_energy": "Cu 83%, Te 16%", "motion": "stretches Cu–Te"}, {"frequency_cm-1": 157, "symmetry": "E (⊥ c)", "relative_intensity": 3, "raman_active": true, "kinetic_energy": "Cu 78%, Te 19%", "motion": "stretches Cu–Te"}, {"frequency_cm-1": 172, "symmetry": "B1", "relative_intensity": null, "raman_active": true, "kinetic_energy": "Te 60%, Cu 40%", "motion": "stretches Cu–Te"}, {"frequency_cm-1": 176, "symmetry": "E (⊥ c)", "relative_intensity": 14, "raman_active": true, "kinetic_energy": "Cu 61%, Te 39%", "motion": "stretches Cu–Te"}, {"frequency_cm-1": 211, "symmetry": "E (⊥ c)", "relative_intensity": 32, "raman_active": true, "kinetic_energy": "Ge 69%, Te 30%", "motion": "stretches Ge–Te"}, {"frequency_cm-1": 220, "symmetry": "B2 (∥ c)", "relative_intensity": 9, "raman_active": true, "kinetic_energy": "Ge 63%, Te 31%", "motion": "stretches Ge–Te"}, {"frequency_cm-1": 242, "symmetry": "E (⊥ c)", "relative_intensity": 100, "raman_active": true, "kinetic_energy": "Mg 87%"}, {"frequency_cm-1": 267, "symmetry": "B2 (∥ c)", "relative_intensity": 44, "raman_active": true, "kinetic_energy": "Mg 77%"}]}, "structure": {"cell": {"a": 6.142, "c": 11.887}, "sites": [["Cu", "4d", 0, 0.5, 0.25], ["Mg", "2a", 0, 0, 0], ["Ge", "2b", 0, 0, 0.5], ["Te", "8i", 0.2379, 0.2379, 0.3636]], "relaxed_in": "r²SCAN+rVV10", "starting_structure": "a calculated one from the Alexandria database"}, "ground_state": {"method": "r²SCAN+rVV10", "program": "dft", "energy_above_hull_meV_per_atom": 31, "magnetic_order": "none"}, "notes_on_the_results": {"notes": ["The Born charges, as means over directions and each element's atoms, are 0.73 for Cu, 2.10 for Mg, 2.19 for Ge and −1.43 for Te. A line's dipole needn't follow from the mean Born charges, since their principal values run from 1.90 to 2.77 for Ge and from −2.13 to −1.04 for Te.", "Spin–orbit coupling may invert the bands, and these values, which leave it out, could then be far off."]}, "run_times": {"this_property": ["r²SCAN+rVV10 finite-difference Γ-point phonons with their ground state (8 atoms, 200 k-points): 2.4 min on 16 vCPUs (AMD EPYC).", "r²SCAN DFPT permittivity and Born charges with their ground state (8 atoms, 200 k-points, further k-points of its own for the field's response): 4.5 min on 4 vCPUs (Intel Xeon).", "Together these used 56 vCPU-minutes."]}}